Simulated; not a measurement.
{"formula": "TeSeO4", "space_group": "Cc", "property": "electric field gradients and quadrupole couplings", "method": {"name": "r²SCAN", "program": "dft", "known_error": "In our tests on 74 crystals, 83 quadrupole couplings of various elements lay typically 10% from the measured ones, and within 25% four times in five, though small ones can be far off."}, "notes": ["The gradients are for atoms at rest. Vzz is the tensor's principal value of largest size. A coupling is the size of eQVzz/h, for the isotope's tabulated quadrupole moment Q (Stone, IAEA, INDC(NDS)-0833, 2021). A site's number counts its element's sites in the structure's order.", "Spin–orbit coupling is left out, which can move the gradients at and beside Te. In our tests it moved some heavy elements' by next to nothing, and Bi's in Bi₂Se₃ by over half.", "The remaining notes are on the crystal's structure and ground state.", "The gap in r²SCAN is typically 20 to 30% too narrow, by our tests.", "With spin–orbit coupling a gap in r²SCAN is usually too narrow, so it needn't be nearer the real one than the gap without."], "values": {"sites": {"Te": {"Vzz_1e21_V_per_m2": -47.7, "asymmetry": 0.16}, "Se": {"Vzz_1e21_V_per_m2": -35.7, "asymmetry": 0.05}, "O1": {"Vzz_1e21_V_per_m2": 15.2, "asymmetry": 0.38, "Vzz_axis": "along a (towards a neighbouring Se)", "isotope": "17O", "quadrupole_coupling_size_MHz": 9.44, "highest_NQR_line_MHz": 2.76}, "O2": {"Vzz_1e21_V_per_m2": 15.3, "asymmetry": 0.37, "Vzz_axis": "towards a neighbouring Se", "isotope": "17O", "quadrupole_coupling_size_MHz": 9.49, "highest_NQR_line_MHz": 2.78}, "O3": {"Vzz_1e21_V_per_m2": 12.9, "asymmetry": 0.46, "Vzz_axis": "at 19° to its shortest bond (to Te)", "isotope": "17O", "quadrupole_coupling_size_MHz": 8.0, "highest_NQR_line_MHz": 2.31}, "O4": {"Vzz_1e21_V_per_m2": 13.9, "asymmetry": 0.27, "Vzz_axis": "along b (towards a neighbouring Se)", "isotope": "17O", "quadrupole_coupling_size_MHz": 8.58, "highest_NQR_line_MHz": 2.54}}}, "structure": {"cell": {"a": 8.078, "b": 12.558, "c": 4.461, "beta": 123.4}, "sites": [["Te", "4a", 0, 0.1107, 0], ["Se", "4a", 0.0015, 0.3777, 0.2584], ["O", "4a", 0.1882, 0.3902, 0.1808], ["O", "4a", 0.3147, 0.1068, 0.3124], ["O", "4a", 0.4979, 0.4528, 0.885], ["O", "4a", 0.4988, 0.2544, 0.8238]], "relaxed_in": "r²SCAN", "starting_structure": "a measured one from the Crystallography Open Database"}, "ground_state": {"method": "r²SCAN", "program": "dft", "energy_above_hull_meV_per_atom": 0, "magnetic_order": "none"}, "notes_on_the_results": {"notes": ["By Löwdin's projections, O1's p orbital along the axis of Vzz holds 1.38 electrons, and the two across it 1.81 each on average; O2's p orbital along the axis of Vzz holds 1.38 electrons, and the two across it 1.81 each on average; O4's p orbital along the axis of Vzz holds 1.39 electrons, and the two across it 1.78 each on average. These counts move charge from anions to cations, so they compare only between sites with like neighbours, and to about 0.03 electron. They can explain a change of tens of percent in a gradient, but no smaller one.", "The remaining notes are on the crystal's structure and ground state.", "The crystal's structure is within 0.1 Å of space group Ima2.", "The crystal's relaxation began in space group P1 with 12 atoms in the primitive cell, and ended within 0.03 Å of the higher symmetry of space group Cc."]}, "run_times": {"this_property": ["r²SCAN single point with electric field gradients (12 atoms, 210 k-points): 13 s on 16 vCPUs (Intel Xeon).", "r²SCAN single point (12 atoms, 210 k-points): 16 s on 16 vCPUs (Intel Xeon).", "Together these used 7.7 vCPU-minutes."]}}